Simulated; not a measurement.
{"fragment": "C2", "formula": "C2", "face": "δ-Ni₂Si(100)", "about": "Part of a network of reactions for the thermal atomic layer deposition of Ni2Si on itself. The slab was cut from the crystal at rev-vdW-DF2's lattice (a = 5.016, b = 3.715, c = 7.040 Å), and is 6.9 Å thick, with its lowest 44% of atoms held and Ni outermost. In rev-vdW-DF2 it had the lowest surface energy, by only 1 to 3%, of 57 endings of 9 low-index faces that aren't polar, each in its smallest cell, at chemical potentials midway between those of the film's equilibria with its two neighbouring solids. In rev-vdW-DF2's tests of this slab with Cl, CO and an adatom, a finer k-mesh than the energies' moved an energy of adsorption by up to 0.007 eV (0.5%), a wider cell (where the site was the same) by 0.009 eV (0.7%), and more held layers by 0.07 eV (5.0%), where the percentages are of those energies' mean size. The film is taken to be this form of the crystal, though it may grow in another, or be amorphous.", "method": "Plane-wave PAW DFT. rev-vdW-DF2 made the structures and vibrations, from starts that learned potentials proposed, and r²SCAN+rVV10, optB88-vdW and RPBE are single points on those structures. optB88-vdW is close kin to rev-vdW-DF2, so their agreement shows little, and RPBE has no dispersion, so it binds large fragments too weakly. A star marks what is adsorbed. Each fragment is alone in its cell on a clean face, where a film that grows is crowded and rough. Energies are electronic, with no zero-point energy unless they say so. The slab is Ni48Si24, with its lowest 32 atoms held, in a cell of 1.05 nm² by 20 Å, with a dipole correction. Its k-mesh is 2×2 shifted for structures and 3×3 for energies, which are extrapolated from a Gaussian smearing of 0.2 eV. Each energy had a search for lower electronic states. rev-vdW-DF2's also tested for a magnet, and the other methods have spin only where it found one. Free molecules and solids were relaxed in rev-vdW-DF2 too, in cells and meshes of their own, and each method has one cutoff for them and the slab. Atoms count as bonded within 1.22 times the sum of their covalent radii plus 0.1 Å, and hollows of different stacking aren't told apart. Wavenumbers are with the slab held still, so by the reduced mass the stretch of a bond to one of its atoms is too low, by up to about half where that atom is much the lighter.", "search": "The learned potential PET-MAD relaxed 40 starts, which were made by docking it at random sites. It then tried 16 changes to the lowest. Another learned potential relaxed 48 more starts. DFT relaxed 2 of the proposed structures.", "known_errors": ["Against 9 binding energies of H, O and small molecules on Ru, Rh and Ir, derived from measurements, the mean absolute error was 0.33 eV (29% of the mean size) in rev-vdW-DF2, 0.49 (43%) in r²SCAN+rVV10, 0.33 (29%) in optB88-vdW and 0.29 (25%) in RPBE. In rev-vdW-DF2, all of them were too strong. RPBE's error is mostly that of NH₃ and two alkanes, which it binds too weakly or not at all. In rev-vdW-DF2, 7 differences between them of over 0.2 eV (0.61 on average) were 25% off, and 100% had the right sign. So rev-vdW-DF2 missed our pass mark (0.2 eV and 25%, with differences under 50% off and 85% right in sign). Trends between faces are barely tested. No measured case had a halogen, a precursor or a large ligand, or was on Mo or a compound.", "No measured case had B, Si, P, a bare cluster or a C–C scission, and the error in an energy of formation grows with each atom.", "A random 75 early fragments were searched again, about three times as hard and from another seed. In rev-vdW-DF2 that found a state over 0.1 eV lower (3% of a mean formation energy) in 6 of them, by at most 0.8 eV. The larger ones among them had had about 50 to 65 starts on PET-MAD, where later ones have 112."], "formation_energy_eV": {"reaction": "2 CH4(g) → C2* + 4 H2(g)", "rev-vdW-DF2": 3.85, "r²SCAN+rVV10": 4.12, "optB88-vdW": 3.93, "RPBE": 4.37, "range": "0.52 eV, 13% of their mean size (0.27 eV without RPBE)", "signs": "agree"}, "formation_energy_per_atom_eV": {"rev-vdW-DF2": 1.92, "r²SCAN+rVV10": 2.06, "optB88-vdW": 1.97, "RPBE": 2.18}, "in_rev-vdW-DF2": {"bonded": "C to 2 Ni and 1 Si (×2)", "bonds_to_the_slab_Å": {"C1–Ni(s)": [1.91, 1.94], "C1–Si(s)": [2.07], "C2–Ni(s)": [1.91, 1.94], "C2–Si(s)": [2.07]}, "own_bonds_Å": {"C1–C2": 1.34}, "bader_charge_e": -1.21, "bader_charges_e": {"C1": -0.61, "C2": -0.61}, "work_function_eV": {"clean": 4.95, "with_it": 5.15}, "d_band_centre_of_the_bonded_atoms_when_clean_eV": -1.48, "largest_move_of_a_slab_atom_Å": 0.66, "wavenumbers_cm-1": "260 319 405 414 530 1368", "poses_and_their_eV_above_it_on_the_structures_mesh": [["C to 2 Ni and 1 Si (×2)", 0.0], ["C to 3 Ni; C to 2 Ni and 1 Si", 0.28]], "structure_Å": "C1 0.00 0.00 0.68; C2 0.97 -0.92 0.68; Si(s) 0.45 -0.50 -1.27; Ni(s) -0.11 1.62 -0.37; Ni(s) -1.80 -0.17 0.07; Ni(s) 2.60 -0.95 -0.38; Ni(s) 0.90 -2.73 0.07"}, "run_times": ["a search for a fragment's poses with the learned potential PET-MAD (74 atoms): 129 s on 16 vCPUs (AMD EPYC).", "relaxations with a learned potential, and not DFT (74 atoms): 9 s on one shared H100.", "rev-vdW-DF2 relaxation of a slab, 3 runs (72 to 74 atoms): 23 to 84 s each on 16 vCPUs (AMD EPYC).", "rev-vdW-DF2 single point on a slab, with a search for lower electronic states, 3 runs (72 to 74 atoms): 23 to 330 s each on 16 vCPUs (AMD EPYC).", "r²SCAN+rVV10 single point on a slab, with a search for lower electronic states, 2 runs (72 to 74 atoms): 119 to 146 s each on 16 vCPUs (AMD EPYC, Intel Xeon).", "optB88-vdW single point on a slab, with a search for lower electronic states, 2 runs (72 to 74 atoms): 31 to 57 s each on 16 vCPUs (AMD EPYC).", "RPBE single point on a slab, with a search for lower electronic states, 2 runs (72 to 74 atoms): 31 to 34 s each on 16 vCPUs (AMD EPYC).", "rev-vdW-DF2 force constants of an adsorbate by finite differences in the DFT code (74 atoms): 124 s on 16 vCPUs (AMD EPYC)."]}